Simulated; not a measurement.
{"subject": "Segregation of Sn in place of Cu to the coincidence interface of Al-terminated θ-CuAl2(001) with TiN(001)", "series": ["Guests in place of Cu at the coincidence interface of Al-terminated θ-CuAl2(001) with TiN(001), in which the guest changes", "Sn in place of Cu at the interfaces of CuAl2 (θ phase), in which the other material or the faces that meet changes"], "method": "Plane-wave PAW r²SCAN, at a cutoff of 510 eV, with no spin–orbit coupling, zero-point energy or entropy. The periodic cell has 136 sites and one guest for every 0.72 nm² of the interface, 8.5 Å from its images. Its size is fixed, and its second interface, whose atoms are held, is 15.1 Å away across the CuAl2. The learned potential PET-MAD proposed forms at the interface from 14 starts. r²SCAN relaxed 2 of those forms, mostly the likeliest to be lowest. The perfect crystal, in a cell of 96 sites, was searched likewise. Throughout, the perfect crystal included, the guest replaces one Cu atom. It may prefer another sort of site, which isn't compared here. A guest beside a vacancy wasn't tried, and a large one may lie lower there. Nor was it tried on the sites of the TiN or inside that, where it may lie lower. Relaxations ran to 0.015 eV/Å, looser than the program's default, on 5 k-points with a Gaussian smearing of 0.25 eV. Each energy is a single point on 35 k-points, at a smearing of 0.15 eV, with a search for lower electronic states, extrapolated to no smearing. In those the program solves a few k-points and interpolates to the rest, which isn't its default, and the search's trials take a coarser mesh. The other cells' meshes are about as dense. The other methods are such single points on r²SCAN's lowest structures, scaled to their own volume of CuAl2: PBEsol (480 eV, lengths × 1.0011) and RPBE (480 eV, lengths × 1.0199). Neighbours are an element's atoms up to 1.25 times as far as its nearest. A Bader charge is left out where the program warned that the basins are ill-defined. A segregation energy is a form's energy less that of the guest's lowest form in the perfect crystal, so a negative one means that the interface binds it. Whether the guest would dissolve or precipitate isn't tested.", "known_errors": "In our tests on 6 cases at interfaces, twice the area moved the lowest segregation energy by 0.04 eV on average (8% of the mean size, and at most 0.11 eV), and the change in the work of separation by 0.07 eV on average (8% of the mean size, and at most 0.18 eV). Harder searches on other potentials found a form over 0.05 eV lower, in the bulk or at the interface, in none of 20 random cases, and on the faces in 4 of 20. None of those tests had a compound wire or SiO2. ", "lab_check": "Too few measurements could be compared to pass or fail our segregation energies at interfaces. Against the only one, a loosely measured enthalpy at Al's interface with Al₂O₃, r²SCAN bound the guest too weakly, by 57% of the measured size.", "clean_interface": {"method": "r²SCAN", "surface_cells_of_wire_and_partner": [1, 4], "angle_between_their_shortest_lattice_vectors_deg": 0.0, "wire_strain_percent": 0, "partner_principal_strains_percent": [0.3, 0.3], "wire_thickness_A": 15.1, "partner_thickness_A": 8.5, "wire_atoms_in_a_full_layer": 12, "wire_atoms_added_at_the_interface": 0, "wires_outer_layers": [{"atoms": 8, "spacing_from_the_partners_first_layer_A": 2.02}, {"atoms": 4, "spacing_from_the_partners_first_layer_A": 3.23}], "pairs_across_the_interface": {"Al-N": {"shortest_A": 1.96, "within_2.3_A": {"pairs_per_nm2": 11.1, "mean_A": 1.96}}, "Al-Ti": {"shortest_A": 2.92, "within_3.37_A": {"pairs_per_nm2": 44.4, "mean_A": 2.97}}, "Cu-N": {"shortest_A": 3.82}, "Cu-Ti": {"shortest_A": 3.28, "within_3.5_A": {"pairs_per_nm2": 5.6, "mean_A": 3.28}}}, "work_of_separation_J_m2": 1.68, "work_of_adhesion_against_a_perfect_face_J_m2": 1.68, "work_of_parting_one_layer_within_the_wire_J_m2": 2.53, "found_by": "learned potentials' searches over translations and the number of the wire's formula units, with the lowest forms relaxed in r²SCAN. The orientation and termination were chosen, and the interface was kept sharp."}, "in_the_perfect_crystal": [{"form": "in place of Cu", "r²SCAN": {"site_without_the_guest": {"neighbours": "2 Cu at a mean 2.40 Å and 8 Al at a mean 2.56 Å", "Voronoi_volume_A3": 12.1}, "guest_to_neighbours_A": {"Cu": [2.46, 2.46], "Al": [2.79, 2.79, 2.79, 2.79, 2.79, 2.79, 2.79, 2.79]}, "guest_Voronoi_volume_A3": 15.2, "largest_move_of_the_host_A": 0.24}}], "at_the_interface": [{"form": "off its site, 1.7 Å from the plane, with one Cu site left empty 2.6 Å away", "such_places_per_nm2": 5.55, "r²SCAN": {"site_without_the_guest": {"neighbours": "8 Al at a mean 2.55 Å, 1 Cu at a mean 2.51 Å and 1 Ti at a mean 3.28 Å", "Voronoi_volume_A3": 13.1}, "guest_off_that_site_A": 2.59, "guest_to_neighbours_A": {"Al": [2.56, 2.67, 2.72, 2.76, 2.8, 3.1], "Cu": [2.83, 3.41], "Ti": [2.85], "N": [3.15, 3.41, 3.51, 3.75]}, "guest_Voronoi_volume_A3": 18.1, "largest_move_of_the_host_A": 1.34, "segregation_energy_eV": -0.05}}], "lowest_form": {"segregation_energy_eV": {"r²SCAN": -0.05, "PBEsol": 0.11, "RPBE": -0.09}, "agreement": "The methods disagree on the sign. In RPBE the interface binds the guest. In PBEsol the guest prefers the bulk. In r²SCAN the value is within 0.05 eV of zero. They span 0.20 eV, or 182% of the largest."}, "cohesion": {"method": "The cell is parted between its two materials by 13 Å of vacuum, with a dipole correction, and relaxed. The change in the work of separation is the guest's energy on the faces less that in its lowest form at the interface (Rice and Wang's measure), so a positive one strengthens it and a negative one embrittles it. This is ideal brittle parting, with no plasticity, and it matters only as far as the guest gathers there. r²SCAN relaxed 3 of the potential's forms on the faces. The two materials stay joined at the cell's second interface.", "lab_check": "This sort missed its lab check, of the sign of a guest's effect on adhesion. With the guest in the lowest form that counted on either face, r²SCAN (in some cases r²SCAN+rVV10) had the right sign in 12 of 13 cases where it lowers a measured adhesion, and in 6 of 11 where it raises one (3 of 11 before we found values on oxides' faces unsound, and stopped counting them). With the guest kept on the wire's face those were 9 of 13 and 9 of 11. Most of the measurements are loose, and a bare face can be far more reactive than a real one.", "with_the_guest_on_the_face_of_the_wire": {"form": "1.5 Å beyond the outermost plane of the face of CuAl2, with one Cu site left empty 2.5 Å away", "r²SCAN": {"site_without_the_guest": {"neighbours": "8 Al at a mean 2.54 Å and 1 Cu at a mean 2.46 Å", "Voronoi_volume_A3": 13.7}, "guest_off_that_site_A": 2.48, "guest_to_neighbours_A": {"Al": [2.8, 2.8, 2.8, 2.8]}, "largest_move_of_the_host_A": 0.25, "guest_Bader_charge_e": -0.9, "change_in_work_function_eV": 0.4, "segregation_energy_eV": -1.61}, "change_in_work_of_separation_eV_per_guest": {"r²SCAN": -1.56, "PBEsol": -1.43, "RPBE": -1.27}, "at_this_coverage": {"r²SCAN": {"J_m2": -0.35, "percent_of_the_clean_work": -20.7}}, "agreement": "The methods agree on the sign. In r²SCAN, PBEsol and RPBE it lowers the work of separation of the interface. They span 0.29 eV, or 19% of the largest."}, "with_the_guest_on_the_face_of_the_other_material": {"form": "2.1 Å beyond the outermost plane of the face of TiN, with one Cu site left empty on the other face", "r²SCAN": {"site_without_the_guest": {"neighbours": "8 Al at a mean 2.54 Å and 1 Cu at a mean 2.46 Å", "Voronoi_volume_A3": 13.7}, "guest_to_neighbours_A": {"N": [2.17]}, "largest_move_of_the_host_A": 0.32, "guest_Bader_charge_e": -0.16, "change_in_work_function_eV": 0.95, "segregation_energy_eV": -0.57}, "change_in_work_of_separation_eV_per_guest": {"r²SCAN": -0.51, "PBEsol": -0.3, "RPBE": -0.23}, "at_this_coverage": {"r²SCAN": {"J_m2": -0.11, "percent_of_the_clean_work": -6.8}}, "agreement": "The methods agree on the sign. In r²SCAN, PBEsol and RPBE it lowers the work of this parting, which isn't the easiest. They span 0.28 eV, or 55% of the largest."}}, "structure": {"about": "The lowest form at the interface, relaxed in r²SCAN, in Å, from the guest outwards. The interface is normal to z.", "cell": [[6.001, 6.001, 0.0], [-6.001, 6.001, 0.0], [0.0, 0.0, 23.593]], "atoms": "Sn 0.00 0.00 0.00; Al -0.63 -0.44 -2.44; Al 2.17 -1.38 0.71; Al -1.96 -1.88 -0.02; Al -1.42 2.26 0.72; Al 1.34 1.53 -1.92; Cu -2.73 0.52 -0.53; Ti 0.31 0.43 2.80; Al 2.06 2.23 0.65; N -1.15 -1.01 2.75; Cu 3.34 0.44 -0.49; N 1.86 -1.01 2.67; Al 2.30 -1.59 -2.01; N -1.15 1.98 2.66; Cu 0.28 3.53 -0.51; Al -1.80 2.54 -1.99; Ti 0.30 -2.47 2.77; N 1.85 1.99 2.59; Ti -2.61 0.44 2.80; Cu 0.29 -2.54 -3.13; Cu -2.75 0.49 -3.09; Al -0.92 -4.19 0.66; Ti 3.32 0.51 2.76; Al -1.69 -3.54 -2.01; Al 1.78 -4.00 0.75; Ti 0.37 3.45 2.78; Al -3.68 -1.54 -2.00; Al -4.33 -0.87 0.72; Cu 3.28 0.47 -3.02; Ti -2.57 -2.46 2.76; Al 1.28 -0.48 -4.36; Cu 0.28 3.48 -3.01; Al -0.66 1.47 -4.33; N 0.35 0.49 4.83; N -1.16 -4.02 2.68; Al 4.88 -0.98 0.78; Al 1.24 -4.48 -1.93; N -4.15 -1.01 2.68; Ti 3.32 -2.55 2.84; Al -1.83 -1.65 -4.44; Ti -1.15 -1.02 4.86; N 1.86 -4.04 2.75; Ti 1.87 -1.02 4.81; Ti -1.16 2.01 4.81; N 0.35 -2.52 4.83; Al 2.32 2.50 -4.28; Ti 1.85 1.99 4.77; N -2.65 0.48 4.83; N 4.85 -1.02 2.72; Al 5.38 -0.41 -1.92; N 3.35 0.49 4.82; N 0.35 3.48 4.83; Al 2.33 -3.48 -4.32; N -2.65 -2.52 4.82; Cu 0.30 -2.53 -5.53; Cu -2.70 0.48 -5.50; Ti 0.36 -5.48 2.81; Al 4.25 -1.56 -4.24; Al -0.66 -4.58 -4.32; Ti -1.15 -4.04 4.81; Cu 3.30 0.48 -5.47; N 3.35 -2.52 4.87; Al -4.77 -0.46 -4.30; Ti -4.17 -1.01 4.80; Cu 0.30 3.48 -5.44; Ti 1.84 -4.02 4.84; Al -0.65 -0.48 -6.72; Ti 4.85 -1.01 4.81; Ti 0.35 0.48 6.93; Al 1.27 1.44 -6.70; N -1.15 -1.02 6.99; Al 2.36 -1.56 -6.71; N 1.85 -1.02 6.97; N -1.15 1.98 6.97; N 0.35 -5.52 4.85; Al -1.74 2.52 -6.70; Ti 0.34 -2.51 6.95; Ti -2.64 0.47 6.94; N 1.85 1.98 6.96; Ti 3.34 0.49 6.94; Ti 0.36 3.47 6.94; Al -1.73 -3.49 -6.72; Al -3.66 -1.55 -6.69; Ti -2.66 -2.52 6.94; Ti 3.35 -2.52 6.94; N -1.16 -4.01 6.97; N -4.15 -1.02 6.97; Al 1.27 -4.57 -6.73; N 1.84 -4.02 6.98; Cu 0.32 -2.52 -7.89; Cu -2.68 0.48 -7.88; Cu 3.32 0.47 -7.87; Al 5.34 -0.49 -6.66; N 4.85 -1.02 6.97; Cu 0.32 3.48 -7.85; Ti 0.35 -5.52 6.94; N 0.35 0.48 9.01; Ti -1.15 -1.01 9.04; Al 1.28 -0.47 -9.09; Al -0.62 1.44 -9.07; Ti 1.85 -1.03 9.04; Ti -1.16 1.99 9.04; N 0.35 -2.52 9.03; Al -1.72 -1.56 -9.09; N -2.65 0.48 9.03; Ti 1.84 1.97 9.04; N 3.35 0.48 9.03; N 0.35 3.48 9.03; Al 2.38 2.53 -9.07; N -2.65 -2.52 9.01; N 3.35 -2.52 9.01; Ti -1.16 -4.01 9.04; Ti -4.15 -1.03 9.04; Al 2.38 -3.47 -9.09; Ti 1.84 -4.03 9.04; Al 4.28 -1.56 -9.07; Al -0.62 -4.57 -9.09; Al -4.72 -0.47 -9.08; Ti 4.86 -1.01 9.04; N 0.35 -5.52 9.01; Cu 0.34 -2.52 -10.26; Cu -2.66 0.48 -10.26; Cu 3.34 0.48 -10.26; Cu 0.34 3.48 -10.25; Cu 0.35 -2.52 10.94; Cu -2.65 0.48 10.94; Cu 3.35 0.48 10.94; Al -0.65 -0.51 -11.45; Cu 0.35 3.48 10.94; Al 1.34 1.48 -11.45; Al 2.35 -1.52 -11.45; Al -1.66 2.49 -11.45; Al -1.66 -3.51 -11.45; Al -3.65 -1.52 -11.45; Al 1.34 -4.52 -11.45; Al 5.35 -0.51 -11.45"}, "run_times": ["relaxations with the learned potential PET-MAD, which propose the guest's sites, 3 runs (96 to 136 atoms): 61 to 199 s each on 16 vCPUs (AMD EPYC).", "r²SCAN relaxation, 12 runs (96 to 136 atoms): 94 to 1,961 s each on 8 vCPUs (AMD EPYC, AMD EPYC 9755, Intel Xeon).", "r²SCAN single point, with a search for lower electronic states, in the DFT code, 2 runs (96 atoms): 359 to 412 s each on 8 vCPUs (AMD EPYC).", "PBEsol stresses of the perfect crystal, for its lattice, in the DFT code (6 atoms): 51 s on 16 vCPUs (AMD EPYC).", "PBEsol single point, with a search for lower electronic states, in the DFT code, 2 runs (96 atoms): 186 to 293 s each on 8 vCPUs (Intel Xeon).", "RPBE stresses of the perfect crystal, for its lattice, in the DFT code (6 atoms): 49 s on 16 vCPUs (AMD EPYC).", "RPBE single point, with a search for lower electronic states, in the DFT code, 2 runs (96 atoms): 235 to 494 s each on 8 vCPUs (AMD EPYC, Intel Xeon).", "r²SCAN single point, with a search for lower electronic states, in the DFT code, 2 runs (136 atoms): 705 to 794 s each on 16 vCPUs (AMD EPYC, Intel Xeon 6975P-C).", "PBEsol single point, with a search for lower electronic states, in the DFT code, 4 runs (136 atoms): 23 to 36 s each on one H100.", "PBEsol single point, with a search for lower electronic states, in the DFT code (136 atoms): 371 s on 16 vCPUs (AMD EPYC).", "RPBE single point, with a search for lower electronic states, in the DFT code, 4 runs (136 atoms): 20 to 29 s each on one H100.", "RPBE single point, with a search for lower electronic states, in the DFT code (136 atoms): 401 s on 16 vCPUs (AMD EPYC).", "r²SCAN single point, with a search for lower electronic states, in the DFT code (136 atoms): 48 s on one H200.", "r²SCAN single point, with a search for lower electronic states, in the DFT code, 3 runs (136 atoms): 51 to 54 s each on one H100.", "PBEsol single point, with a search for lower electronic states, in the DFT code (136 atoms): 27 s on one H200.", "RPBE single point, with a search for lower electronic states, in the DFT code (136 atoms): 24 s on one H200."]}